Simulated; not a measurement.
{"formula": "Mg2IrAl3", "space_group": "P6_3/mmc", "property": "optical response and colour of a metal", "method": {"name": "r²SCAN", "program": "dft", "known_error": "In our tests on 21 metals, its reflectance near 633 nm missed the measured one by 4 percentage points in the median, but by 19 to 28 in copper, TiN and AuAl₂, and in an earlier test by 38 in VN."}, "notes": ["The spectrum is that of independent particles, without local fields or spin–orbit coupling. The free electrons' damping isn't calculated, but taken as 0.1 eV. The transitions between bands are smeared by 0.1 eV, and their lifetimes, which would smooth peaks and dips, are left out.", "A reflectance is a flat surface's at normal incidence, and the colour is that of its mirror reflection in daylight. They and ε are means over polarisations. The film is free-standing and has that mean ε, and the sunlight is AM1.5G. The sphere is far smaller than the wavelength, and a value for a range is a mean over photon energy. The dip is the lowest clear local minimum from 390 to 750 nm, and its place is only rough.", "The lowest plasmon is taken as the first energy at which ε₁ rises through zero with an ε₂ under 2, or under 5 if that zero is sharp. The strongest peak of energy loss can lie far higher. Over 8 eV ε₁ often grazes zero, so the plasmon can be many eV wide, and another zero could have counted. Its energy hasn't been tested against measurement."], "structure": {"cell": {"a": 5.222, "c": 8.443}, "sites": [["Mg", "4f", "1/3", "2/3", 0.056], ["Ir", "2a", 0, 0, 0], ["Al", "6h", 0.8353, 0.6706, 0.25]], "relaxed_in": "r²SCAN", "starting_structure": "a calculated one from the Alexandria database"}, "values": {"unscreened_plasma_energy_of_free_electrons_eV": 4.56, "least_unscreened_plasma_energy_over_polarisations_eV": 4.09, "polarisation_of_plasmon_and_onset": "along c", "lowest_plasmon_eV": 16.84, "interband_onset_eV": null, "reflectance_percent": {"450 nm": 57, "550 nm": 51, "633 nm": 47, "650 nm": 48}, "permittivity_at_633_nm": {"ε1": 4.5, "ε2": 18}, "dip_in_reflectance": {"wavelength_nm": 630, "reflectance_percent": 47}, "interband_ε2": {"0.5 eV": 58, "0.75 eV": 42, "1 eV": 28, "1.25 eV": 20, "1.5 eV": 18, "2 eV": 18, "3 eV": 15, "5 eV": 8.7}, "colour_CIELAB": {"L*": 77, "a*": -2, "b*": -5, "C*": 5}, "sunlight_absorbed_by_an_opaque_piece_percent": 41, "daylight_through_a_10_nm_film_percent": 21, "width_of_hyperbolic_range_eV": 0.0, "absorption_of_a_small_sphere_in_water_um2_per_um3": {"400 to 700 nm": 13, "700 to 1350 nm": 6.5}, "mean_interband_ε2_from_800_to_2500_nm": 31}, "ground_state": {"method": "r²SCAN", "program": "dft", "energy_above_hull_meV_per_atom": 12, "magnetic_order": "none"}, "notes_on_the_results": {"notes": ["The free electrons' plasma energy is 4.56 eV (4.1 across c and 5.4 along c). The plasmon is given for light polarised along c, where the crystal conducts best. That polarisation's ε₁ first rises through zero at 1.87 eV, but with an ε₂ of 11 that is too damped to count as a plasmon. The lowest zero that is sharp, or has little loss, is the plasmon at 16.84 eV.", "Up to 8 eV, the mean ε₂ of the transitions between bands has a local peak of 23 at 2.4 eV. For light polarised along c, the ε₂ of the transitions between bands is already over 1 at 0.3 eV, the lowest energy that is looked at, so no onset is given. A clear window, in which it stays under 1 just above the plasmon, is looked for only where the plasmon lies under 5 eV.", "At 633 nm, depending on the polarisation, it reflects 51% across c and 41% along c, a contrast of 9 points by the unrounded values.", "The absorption of a small sphere of it in water has no strong, clear peak between 0.5 and 5 eV, but rises to 59 μm² per μm³ by 5 eV. The sphere's plasmon needs ε₁ near −3.5 and a small ε₂.", "From 2.44 eV to 3.27 eV, ε₁ is negative for one polarisation and positive for another, and that is the widest of several such stretches. But to count as hyperbolic it has to be larger in size than ε₂ in both, and no such range is 0.05 eV wide. Within that stretch it comes nearest at 2.72 eV, where ε is −7.7 + 20i across c and 3.8 + 16i along c."]}, "run_times": {"this_property": ["r²SCAN single point with independent-particle optics (12 atoms, 405 k-points, 119 bands, k·p interpolation between the k-points): 64 s on 4 vCPUs (AMD EPYC)."]}}